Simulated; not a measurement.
{"formula": "LiAgCaCl4", "space_group": "Imma", "property": "spin–orbit splittings at the band edges", "method": {"name": "r²SCAN with spin–orbit coupling", "program": "dft", "known_error": "In our tests on 11 semiconductors with no atom heavier than tellurium, r²SCAN's split-off energies were typically 5% under the measured ones (in Carrier and Wei, arXiv:cond-mat/0403409), while its gaps are usually too narrow, and its spin splittings have had only one test against measurement (Sakano et al., arXiv:1205.3005)."}, "notes": ["The bands, and so the gap, were made self-consistent with spin–orbit coupling, with no atom moved.", "The crystal has an inversion, which with time reversal keeps every level twofold, so no band's spins are split.", "The remaining notes are on the crystal's structure and ground state.", "r²SCAN puts Cu's and Ag's filled d levels too high, so such a compound's gap is typically 1 to 2 eV too narrow, and can close."], "structure": {"cell": {"a": 7.567, "b": 8.14, "c": 10.963}, "sites": [["Li", "4c", 0.25, 0.25, 0.25], ["Ag", "4e", 0, 0.25, 0.6597], ["Ca", "4a", 0, 0, 0], ["Cl", "8h", 0, 0.0344, 0.2461], ["Cl", "8i", 0.2413, 0.25, 0.0061]], "relaxed_in": "r²SCAN", "starting_structure": "a calculated one from the Alexandria database"}, "values": {"r²SCAN_gap_without_the_coupling_eV": 3.88, "r²SCAN_gap_with_the_coupling_eV": 3.83, "valence_top_at": "Γ", "conduction_bottom_at": "Γ", "valence_spin_splitting_meV": 0, "valence_spin_splitting_coefficient_α_eV_Å": 0, "conduction_spin_splitting_meV": 0, "conduction_spin_splitting_coefficient_α_eV_Å": 0}, "ground_state": {"method": "r²SCAN", "program": "dft", "energy_above_hull_meV_per_atom": 18, "magnetic_order": "none"}, "notes_on_the_results": {"notes": ["Without the coupling, neither edge is a threefold level that lies clear of the other bands, so no split-off energy is given."]}, "run_times": {"this_property": ["r²SCAN+SOC single point with band energies (14 atoms, 3×3×3 k-mesh, with a search for the band edges over many further k-points): 18 s on 16 vCPUs (Intel Xeon)."]}}